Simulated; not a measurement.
{"material": "amorphous Zr₀.₇Ti₀.₃O₂ on Si", "family": "amorphous insulators on silicon, germanium and other cubic channels", "design": {"channel": "Si", "host": "Zr", "guest": "Ti", "share": 0.3, "nitrogen": 0}, "what": "one periodic stack of amorphous Zr₀.₇Ti₀.₃O₂ and Si(001), with two interfaces", "formula": "Ti11Zr26O90Si88", "method": "A stack is periodic, with two abrupt interfaces on Si(001), and has no native oxide, interlayer, hydrogen or fixed charge. The insulator has just enough extra anions to take the electrons of the faces' cut bonds. The insulator was melted and quenched between the faces by the learned potential PET-MAD, with every mass set to 25 u, under restraints that keep the channel whole, its back bonds free of anions, the anions apart and the film unpolarised. Then r²SCAN relaxed it for up to about eight steps at one k-point, with the channel's inner planes held, and lined up the two sides by the potentials at their atoms. The insulator's edges are medians over 6 cells of the glass alone, which PET-MAD quenched and r²SCAN relaxed. They are from PBE0 with 1/ε∞ of exact exchange, in one snapshot of PET-MAD's zero-point and 300 K vibrations. The channel's edges are HSE06's at r²SCAN's lattice, with the valence edge raised as spin–orbit coupling raises r²SCAN's. The code is our DFT code, but for the channel's lattice and spin–orbit shift and the glass's ε∞, which are VASP's.", "check_against_measurements": {"summary": "This method failed its check, against internal photoemission from one group on 12 channels and photoemission from seven groups on silicon. Between channels, a change in the insulator's conduction edge over the channel's valence edge was 0.68 eV off (root mean square), where 0.5 was allowed and predicting no change gives 0.70. A change of insulator was 0.69 eV off for electrons, against 0.64, and 0.87 for holes, against 0.92. Without silica, both were about twice as far off as predicting no change. Against internal photoemission, the conduction edges of insulators other than silica lay 0.5 eV too low on silicon, on average, and 0.5 eV too high on germanium. Barriers for holes were 0.7 eV too high on average, and Al₂O₃'s and HfO₂'s on silicon 0.9 to 2.3 eV too high. Nine of the alloy channels weren't compared, SiGe among them. The channel's gap, which the barrier for electrons subtracts, is unchecked, as are the density, the permittivity and the bonds.", "properties": {}}, "caveats": ["The potential feels no long-range field, and it sets where the ions near the interface end up, and so the interface's dipole. Melting eight pairs again in r²SCAN moved their mean barriers by up to 0.7 eV, and the standard errors leave that out.", "A stack has a gap if r²SCAN gives it over 0.3 eV at its one k-point. The others are averaged in, and the mean is unsound if they are the majority.", "By our own rule, a cell is partly crystallised if its cations' strongest Bragg peak is over half a perfect crystal's. Glassy ones have 0.15 to 0.4 of it, and some lie between.", "The hybrid's gaps of these glasses can miss those of real films by about 2 eV either way. Silica's is 9.9 eV against a measured 8.9 (Afanas'ev and Stesmans, 2000)."], "why_null": "On silicon, melts by this potential put the conduction edges of Al₂O₃, AlN and ZrO₂ 0.9 to 1.7 eV below those from internal photoemission, so such melts' barriers are left null where the cations are mostly Al or mostly Zr.", "against_photoemission": "This very pair wasn't compared. In the check's ZrO₂ on Si, the insulator's conduction edge over the channel's valence edge is 0.57 eV below the median of 3 series of measurements (whose values span 1.0 eV), and the barrier for holes is 0.30 eV above the median of 3 series of measurements (whose values span 0.6 eV). This design may miss by another amount.", "this_stack": {"electron_barrier_ev": null, "hole_barrier_ev": null, "r2scan_gap_at_one_k_point_ev": 0.283}, "mean_of_all_stacks": {"electron_barrier_ev": null, "hole_barrier_ev": null, "percent_with_a_gap": 70.0}, "partly_crystallised": false, "strongest_bragg_peak_of_the_cations": 0.408, "mean_atom_of_the_channel_faces": {"bonds_to_insulator_anions": 2.0, "bonds_to_insulator_cations": 0.0, "bonds_along_the_face": 0.0, "share_with_under_four_bonds": 0.0}, "largest_force_left_ev_angstrom": 0.084, "quench_ps": 14.4, "structure_from_learned_potential": {"lattice_angstrom": [[10.88, 0.0, 0.0], [0.0, 10.88, 0.0], [0.0, 0.0, 30.686]], "sites_fractional": [["Si", 0.9774, 0.9801, 0.4469], ["Si", 0.2848, 0.2587, 0.4443], ["Si", 0.0242, 0.5094, 0.4457], ["Si", 0.2311, 0.7165, 0.4388], ["Si", 0.5295, 0.0011, 0.4428], ["Si", 0.7255, 0.218, 0.4466], ["Si", 0.4713, 0.483, 0.4444], ["Si", 0.7727, 0.7716, 0.4408], ["Si", 0.132, 0.367, 0.4015], ["Si", 0.385, 0.1159, 0.3998], ["Si", 0.123, 0.8736, 0.4017], ["Si", 0.3714, 0.6141, 0.3946], ["Si", 0.624, 0.3728, 0.4039], ["Si", 0.8735, 0.1216, 0.4008], ["Si", 0.6329, 0.872, 0.3948], ["Si", 0.8801, 0.619, 0.4014], ["Si", 0.0002, 0.2484, 0.3567], ["Si", 0.2492, 0.9986, 0.3565], ["Si", 0.9993, 0.749, 0.3556], ["Si", 0.2442, 0.4927, 0.3528], ["Si", 0.5025, 0.2499, 0.3557], ["Si", 0.7536, 0.0021, 0.353], ["Si", 0.4988, 0.7474, 0.3542], ["Si", 0.7486, 0.4978, 0.3573], ["Si", 0.125, 0.125, 0.3102], ["Si", 0.375, 0.375, 0.3102], ["Si", 0.125, 0.625, 0.3102], ["Si", 0.375, 0.875, 0.3102], ["Si", 0.625, 0.125, 0.3102], ["Si", 0.875, 0.375, 0.3102], ["Si", 0.625, 0.625, 0.3102], ["Si", 0.875, 0.875, 0.3102], ["Si", 0.0, 0.0, 0.2659], ["Si", 0.25, 0.25, 0.2659], ["Si", 0.0, 0.5, 0.2659], ["Si", 0.25, 0.75, 0.2659], ["Si", 0.5, 0.0, 0.2659], ["Si", 0.75, 0.25, 0.2659], ["Si", 0.5, 0.5, 0.2659], ["Si", 0.75, 0.75, 0.2659], ["Si", 0.125, 0.375, 0.2216], ["Si", 0.375, 0.125, 0.2216], ["Si", 0.125, 0.875, 0.2216], ["Si", 0.375, 0.625, 0.2216], ["Si", 0.625, 0.375, 0.2216], ["Si", 0.875, 0.125, 0.2216], ["Si", 0.625, 0.875, 0.2216], ["Si", 0.875, 0.625, 0.2216], ["Si", 0.0, 0.25, 0.1773], ["Si", 0.25, 0.0, 0.1773], ["Si", 0.0, 0.75, 0.1773], ["Si", 0.25, 0.5, 0.1773], ["Si", 0.5, 0.25, 0.1773], ["Si", 0.75, 0.0, 0.1773], ["Si", 0.5, 0.75, 0.1773], ["Si", 0.75, 0.5, 0.1773], ["Si", 0.125, 0.125, 0.133], ["Si", 0.375, 0.375, 0.133], ["Si", 0.125, 0.625, 0.133], ["Si", 0.375, 0.875, 0.133], ["Si", 0.625, 0.125, 0.133], ["Si", 0.875, 0.375, 0.133], ["Si", 0.625, 0.625, 0.133], ["Si", 0.875, 0.875, 0.133], ["Si", 0.9972, 0.0051, 0.0857], ["Si", 0.2441, 0.258, 0.0881], ["Si", 0.9917, 0.511, 0.088], ["Si", 0.2442, 0.7565, 0.0873], ["Si", 0.5021, 0.9986, 0.0906], ["Si", 0.7529, 0.249, 0.0883], ["Si", 0.4938, 0.5069, 0.0867], ["Si", 0.7481, 0.7532, 0.0855], ["Si", 0.1187, 0.392, 0.044], ["Si", 0.3806, 0.13, 0.0504], ["Si", 0.1275, 0.8889, 0.0403], ["Si", 0.365, 0.6353, 0.0406], ["Si", 0.6291, 0.3806, 0.0471], ["Si", 0.877, 0.1322, 0.0385], ["Si", 0.62, 0.8813, 0.0415], ["Si", 0.8777, 0.6394, 0.038], ["Si", 0.9833, 0.2905, 0.9957], ["Si", 0.2778, 0.0071, 0.0003], ["Si", 0.0194, 0.7621, 0.9898], ["Si", 0.2116, 0.5381, 0.9955], ["Si", 0.5171, 0.2384, 0.0062], ["Si", 0.7186, 0.032, 0.9969], ["Si", 0.4665, 0.7854, 0.9971], ["Si", 0.7648, 0.4836, 0.0001], ["O", 0.384, 0.3548, 0.8119], ["Zr", 0.8746, 0.6196, 0.8542], ["O", 0.8243, 0.7815, 0.7105], ["O", 0.7579, 0.01, 0.8462], ["Ti", 0.0076, 0.3103, 0.8871], ["O", 0.5467, 0.3963, 0.637], ["O", 0.1248, 0.0562, 0.6066], ["O", 0.8557, 0.2694, 0.7516], ["O", 0.7692, 0.5502, 0.807], ["O", 0.1225, 0.6218, 0.4585], ["O", 0.9415, 0.4644, 0.8824], ["O", 0.1428, 0.4987, 0.7902], ["O", 0.0751, 0.259, 0.6567], ["Ti", 0.4454, 0.0244, 0.6897], ["Ti", 0.7508, 0.7954, 0.6539], ["O", 0.7733, 0.0578, 0.7645], ["Zr", 0.9131, 0.5591, 0.6178], ["O", 0.2513, 0.4543, 0.9546], ["Zr", 0.2729, 0.275, 0.9373], ["Zr", 0.0084, 0.859, 0.6904], ["O", 0.1626, 0.2562, 0.7463], ["Zr", 0.9505, 0.3441, 0.6983], ["O", 0.3775, 0.3712, 0.4593], ["O", 0.1171, 0.6482, 0.978], ["O", 0.8421, 0.464, 0.5684], ["O", 0.2108, 0.9217, 0.5477], ["O", 0.1766, 0.3234, 0.878], ["Zr", 0.8776, 0.9596, 0.9023], ["O", 0.0368, 0.0559, 0.7022], ["O", 0.0802, 0.2734, 0.5493], ["Ti", 0.2961, 0.8245, 0.726], ["Ti", 0.7516, 0.4074, 0.7678], ["Ti", 0.2285, 0.9138, 0.61], ["O", 0.686, 0.53, 0.9598], ["O", 0.8742, 0.8735, 0.461], ["O", 0.2977, 0.7543, 0.4844], ["O", 0.4462, 0.6493, 0.8665], ["O", 0.7851, 0.959, 0.5559], ["O", 0.5052, 0.5726, 0.4844], ["Zr", 0.8134, 0.7906, 0.5419], ["Zr", 0.5818, 0.5994, 0.9109], ["O", 0.7587, 0.984, 0.9483], ["Zr", 0.2029, 0.3276, 0.8099], ["O", 0.0045, 0.0166, 0.8041], ["O", 0.5868, 0.1256, 0.6602], ["O", 0.6166, 0.1389, 0.9865], ["Zr", 0.8672, 0.1519, 0.8164], ["O", 0.5174, 0.0976, 0.8229], ["Ti", 0.7688, 0.6758, 0.7577], ["O", 0.1525, 0.7629, 0.8362], ["O", 0.386, 0.4359, 0.7138], ["O", 0.3947, 0.2061, 0.8864], ["O", 0.4331, 0.2928, 0.9678], ["O", 0.4353, 0.8521, 0.6922], ["O", 0.2386, 0.1267, 0.8142], ["O", 0.0053, 0.279, 0.825], ["O", 0.0834, 0.512, 0.6068], ["Zr", 0.9025, 0.3271, 0.535], ["O", 0.3051, 0.0098, 0.7299], ["O", 0.3978, 0.6368, 0.6517], ["O", 0.6235, 0.1115, 0.4573], ["Zr", 0.2594, 0.3242, 0.6905], ["O", 0.6301, 0.6792, 0.6567], ["O", 0.558, 0.0372, 0.7356], ["O", 0.2137, 0.6685, 0.7208], ["O", 0.7336, 0.671, 0.8855], ["Zr", 0.7336, 0.0713, 0.6042], ["O", 0.2358, 0.5363, 0.5381], ["Zr", 0.2012, 0.6079, 0.6536], ["Zr", 0.6981, 0.1678, 0.7143], ["Zr", 0.2106, 0.3926, 0.5739], ["Ti", 0.0281, 0.8354, 0.8097], ["O", 0.3895, 0.9502, 0.6209], ["O", 0.8678, 0.3813, 0.9835], ["O", 0.3639, 0.9239, 0.8678], ["O", 0.5608, 0.4253, 0.8868], ["O", 0.8494, 0.4451, 0.6613], ["O", 0.6354, 0.3341, 0.73], ["Zr", 0.1801, 0.7131, 0.5377], ["Zr", 0.1531, 0.0968, 0.5341], ["O", 0.3321, 0.2495, 0.5741], ["O", 0.2415, 0.1023, 0.9612], ["O", 0.7839, 0.2585, 0.4928], ["O", 0.0251, 0.0411, 0.4926], ["O", 0.9733, 0.4401, 0.4884], ["O", 0.9725, 0.8433, 0.9478], ["Zr", 0.4778, 0.239, 0.6149], ["O", 0.6692, 0.5599, 0.7336], ["O", 0.2781, 0.4276, 0.6354], ["O", 0.017, 0.6767, 0.6696], ["O", 0.1121, 0.4638, 0.6997], ["O", 0.2436, 0.1805, 0.4868], ["O", 0.9514, 0.6959, 0.784], ["O", 0.8364, 0.183, 0.6713], ["O", 0.897, 0.9447, 0.6463], ["Zr", 0.5293, 0.303, 0.8452], ["O", 0.9114, 0.4915, 0.7437], ["O", 0.3703, 0.8967, 0.9834], ["O", 0.6172, 0.7559, 0.5641], ["O", 0.7083, 0.7336, 0.4872], ["O", 0.497, 0.9124, 0.4833], ["O", 0.1875, 0.7398, 0.6042], ["O", 0.9241, 0.14, 0.8855], ["Ti", 0.3677, 0.0788, 0.8489], ["O", 0.7092, 0.2979, 0.8161], ["Zr", 0.5016, 0.743, 0.5112], ["Zr", 0.6408, 0.9686, 0.7948], ["Ti", 0.9916, 0.1177, 0.6397], ["O", 0.0551, 0.2728, 0.9483], ["O", 0.6448, 0.9093, 0.6342], ["Zr", 0.4926, 0.7778, 0.6171], ["O", 0.3887, 0.7426, 0.5631], ["O", 0.9216, 0.8166, 0.8581], ["O", 0.3615, 0.1793, 0.669], ["O", 0.1854, 0.8709, 0.6694], ["O", 0.6783, 0.7908, 0.7854], ["O", 0.5126, 0.7222, 0.953], ["O", 0.111, 0.8692, 0.7522], ["Ti", 0.0699, 0.5724, 0.7464], ["Zr", 0.5264, 0.5164, 0.6832], ["O", 0.6104, 0.1733, 0.5767], ["Zr", 0.3386, 0.7633, 0.8396], ["Zr", 0.141, 0.0652, 0.7561], ["O", 0.8937, 0.1688, 0.5909], ["O", 0.9933, 0.7359, 0.5364], ["O", 0.831, 0.726, 0.6067], ["O", 0.3764, 0.7995, 0.7778]]}, "structure_after_r2scan": {"lattice_angstrom": [[10.88, 0.0, 0.0], [0.0, 10.88, 0.0], [0.0, 0.0, 30.686]], "sites_fractional": [["Si", 0.9771, 0.9774, 0.4463], ["Si", 0.2855, 0.2581, 0.445], ["Si", 0.0275, 0.513, 0.4435], ["Si", 0.2338, 0.717, 0.4379], ["Si", 0.5302, 0.001, 0.4429], ["Si", 0.725, 0.2154, 0.4454], ["Si", 0.4712, 0.4809, 0.4442], ["Si", 0.7729, 0.7712, 0.4402], ["Si", 0.1333, 0.3661, 0.4018], ["Si", 0.3846, 0.1155, 0.4007], ["Si", 0.1248, 0.8738, 0.4018], ["Si", 0.3732, 0.6128, 0.3946], ["Si", 0.6245, 0.372, 0.4042], ["Si", 0.8737, 0.1199, 0.4007], ["Si", 0.6326, 0.8721, 0.395], ["Si", 0.8798, 0.6197, 0.401], ["Si", 0.0001, 0.2484, 0.3565], ["Si", 0.2499, 0.9996, 0.3562], ["Si", 1.0, 0.7498, 0.3553], ["Si", 0.2446, 0.4922, 0.3527], ["Si", 0.5021, 0.2494, 0.3559], ["Si", 0.7533, 0.0013, 0.3527], ["Si", 0.4992, 0.7473, 0.354], ["Si", 0.7481, 0.4971, 0.357], ["Si", 0.125, 0.125, 0.3102], ["Si", 0.375, 0.375, 0.3102], ["Si", 0.125, 0.625, 0.3102], ["Si", 0.375, 0.875, 0.3102], ["Si", 0.625, 0.125, 0.3102], ["Si", 0.875, 0.375, 0.3102], ["Si", 0.625, 0.625, 0.3102], ["Si", 0.875, 0.875, 0.3102], ["Si", 0.0, 0.0, 0.2659], ["Si", 0.25, 0.25, 0.2659], ["Si", 0.0, 0.5, 0.2659], ["Si", 0.25, 0.75, 0.2659], ["Si", 0.5, 0.0, 0.2659], ["Si", 0.75, 0.25, 0.2659], ["Si", 0.5, 0.5, 0.2659], ["Si", 0.75, 0.75, 0.2659], ["Si", 0.125, 0.375, 0.2216], ["Si", 0.375, 0.125, 0.2216], ["Si", 0.125, 0.875, 0.2216], ["Si", 0.375, 0.625, 0.2216], ["Si", 0.625, 0.375, 0.2216], ["Si", 0.875, 0.125, 0.2216], ["Si", 0.625, 0.875, 0.2216], ["Si", 0.875, 0.625, 0.2216], ["Si", 0.0, 0.25, 0.1773], ["Si", 0.25, 0.0, 0.1773], ["Si", 0.0, 0.75, 0.1773], ["Si", 0.25, 0.5, 0.1773], ["Si", 0.5, 0.25, 0.1773], ["Si", 0.75, 0.0, 0.1773], ["Si", 0.5, 0.75, 0.1773], ["Si", 0.75, 0.5, 0.1773], ["Si", 0.125, 0.125, 0.133], ["Si", 0.375, 0.375, 0.133], ["Si", 0.125, 0.625, 0.133], ["Si", 0.375, 0.875, 0.133], ["Si", 0.625, 0.125, 0.133], ["Si", 0.875, 0.375, 0.133], ["Si", 0.625, 0.625, 0.133], ["Si", 0.875, 0.875, 0.133], ["Si", 0.9977, 0.0035, 0.0862], ["Si", 0.2457, 0.2557, 0.0888], ["Si", 0.9929, 0.509, 0.0885], ["Si", 0.246, 0.7543, 0.0876], ["Si", 0.5028, 0.9967, 0.0911], ["Si", 0.7529, 0.248, 0.089], ["Si", 0.4941, 0.5056, 0.0874], ["Si", 0.7479, 0.7527, 0.0863], ["Si", 0.1196, 0.3868, 0.045], ["Si", 0.3801, 0.1269, 0.0511], ["Si", 0.1275, 0.8857, 0.0413], ["Si", 0.366, 0.6308, 0.0408], ["Si", 0.6271, 0.3774, 0.0482], ["Si", 0.8754, 0.129, 0.0391], ["Si", 0.6186, 0.8771, 0.0419], ["Si", 0.8767, 0.6369, 0.0397], ["Si", 0.9796, 0.2881, 0.9983], ["Si", 0.2777, 0.0017, 0.0022], ["Si", 0.02, 0.7531, 0.9938], ["Si", 0.2119, 0.532, 0.9974], ["Si", 0.5178, 0.234, 0.0076], ["Si", 0.7161, 0.0285, 0.999], ["Si", 0.4654, 0.7815, 0.9977], ["Si", 0.7647, 0.4813, 0.0034], ["O", 0.3897, 0.3377, 0.8165], ["Zr", 0.8704, 0.6062, 0.8559], ["O", 0.8203, 0.7642, 0.7118], ["O", 0.7582, 0.9904, 0.8507], ["Ti", 0.0089, 0.2962, 0.8897], ["O", 0.5423, 0.3859, 0.641], ["O", 0.1279, 0.0408, 0.6096], ["O", 0.8687, 0.2453, 0.758], ["O", 0.7627, 0.5346, 0.8077], ["O", 0.1249, 0.6239, 0.4594], ["O", 0.9391, 0.4486, 0.8819], ["O", 0.1451, 0.4785, 0.7942], ["O", 0.0763, 0.2453, 0.6609], ["Ti", 0.4482, 0.0155, 0.6952], ["Ti", 0.7518, 0.7816, 0.654], ["O", 0.7714, 0.0397, 0.7689], ["Zr", 0.9069, 0.5454, 0.618], ["O", 0.2506, 0.4507, 0.9553], ["Zr", 0.2728, 0.2696, 0.941], ["Zr", 0.0073, 0.8412, 0.6936], ["O", 0.1731, 0.2387, 0.7499], ["Zr", 0.9452, 0.3308, 0.7003], ["O", 0.377, 0.3707, 0.4607], ["O", 0.117, 0.6414, 0.9798], ["O", 0.8386, 0.4546, 0.5676], ["O", 0.2073, 0.9129, 0.5479], ["O", 0.1788, 0.3115, 0.8809], ["Zr", 0.8781, 0.9422, 0.907], ["O", 0.0421, 0.0355, 0.7043], ["O", 0.0782, 0.2649, 0.5513], ["Ti", 0.2951, 0.8097, 0.7267], ["Ti", 0.7677, 0.3783, 0.7774], ["Ti", 0.2272, 0.898, 0.609], ["O", 0.6839, 0.5281, 0.9631], ["O", 0.8739, 0.8719, 0.4618], ["O", 0.2996, 0.7518, 0.4845], ["O", 0.4435, 0.623, 0.8675], ["O", 0.7903, 0.9504, 0.5575], ["O", 0.5053, 0.5706, 0.4847], ["Zr", 0.8129, 0.7819, 0.541], ["Zr", 0.5794, 0.5878, 0.9144], ["O", 0.7567, 0.9743, 0.9508], ["Zr", 0.2097, 0.3086, 0.8139], ["O", 0.0063, 0.9968, 0.8066], ["O", 0.5876, 0.1125, 0.6661], ["O", 0.6162, 0.1356, 0.9863], ["Zr", 0.8723, 0.13, 0.8212], ["O", 0.5188, 0.0872, 0.8272], ["Ti", 0.7547, 0.6596, 0.7583], ["O", 0.158, 0.7515, 0.8391], ["O", 0.3841, 0.428, 0.7173], ["O", 0.3966, 0.19, 0.8908], ["O", 0.4338, 0.2918, 0.9694], ["O", 0.4386, 0.8457, 0.6945], ["O", 0.2434, 0.1066, 0.8182], ["O", 0.0128, 0.2568, 0.8283], ["O", 0.0779, 0.4978, 0.609], ["Zr", 0.9082, 0.3308, 0.5303], ["O", 0.3027, 0.9911, 0.7328], ["O", 0.3882, 0.6364, 0.6532], ["O", 0.623, 0.1113, 0.4589], ["Zr", 0.259, 0.3162, 0.6934], ["O", 0.6272, 0.6675, 0.6527], ["O", 0.5541, 0.0295, 0.7419], ["O", 0.2019, 0.6524, 0.7238], ["O", 0.7295, 0.6585, 0.8865], ["Zr", 0.7386, 0.0557, 0.6065], ["O", 0.2328, 0.526, 0.5404], ["Zr", 0.1904, 0.6053, 0.6543], ["Zr", 0.7005, 0.1532, 0.7198], ["Zr", 0.2097, 0.3833, 0.5769], ["Ti", 0.0306, 0.8168, 0.8124], ["O", 0.3861, 0.9373, 0.6212], ["O", 0.868, 0.3822, 0.9851], ["O", 0.383, 0.901, 0.8669], ["O", 0.5663, 0.4099, 0.8912], ["O", 0.8472, 0.4319, 0.6626], ["O", 0.6525, 0.3241, 0.7389], ["Zr", 0.1777, 0.7021, 0.5355], ["Zr", 0.1534, 0.0907, 0.5338], ["O", 0.3333, 0.2429, 0.5794], ["O", 0.2389, 0.0964, 0.9628], ["O", 0.787, 0.257, 0.4915], ["O", 0.0263, 0.039, 0.4922], ["O", 0.9774, 0.4455, 0.4874], ["O", 0.9719, 0.8316, 0.9507], ["Zr", 0.4805, 0.2272, 0.619], ["O", 0.6427, 0.5739, 0.7314], ["O", 0.2724, 0.4241, 0.6391], ["O", 0.0077, 0.6639, 0.6684], ["O", 0.106, 0.4483, 0.7037], ["O", 0.2448, 0.1804, 0.4886], ["O", 0.9562, 0.6762, 0.7869], ["O", 0.8386, 0.1685, 0.6776], ["O", 0.8966, 0.9269, 0.6498], ["Zr", 0.532, 0.2856, 0.8513], ["O", 0.9068, 0.4718, 0.7473], ["O", 0.3698, 0.8931, 0.9838], ["O", 0.6154, 0.7552, 0.5633], ["O", 0.707, 0.7307, 0.4865], ["O", 0.4966, 0.9124, 0.4839], ["O", 0.1772, 0.7276, 0.6022], ["O", 0.9282, 0.1221, 0.889], ["Ti", 0.3715, 0.061, 0.8536], ["O", 0.7225, 0.2733, 0.8246], ["Zr", 0.4994, 0.7416, 0.5102], ["Zr", 0.64, 0.9537, 0.8008], ["Ti", 0.9973, 0.1019, 0.6433], ["O", 0.051, 0.267, 0.9505], ["O", 0.6467, 0.8983, 0.6358], ["Zr", 0.4931, 0.7716, 0.616], ["O", 0.3861, 0.7359, 0.5636], ["O", 0.9241, 0.7978, 0.8604], ["O", 0.3631, 0.1694, 0.6736], ["O", 0.1869, 0.8392, 0.6709], ["O", 0.6772, 0.7779, 0.7893], ["O", 0.5099, 0.7194, 0.9526], ["O", 0.1136, 0.8538, 0.7547], ["Ti", 0.071, 0.5537, 0.7512], ["Zr", 0.513, 0.5177, 0.6832], ["O", 0.6131, 0.1609, 0.5818], ["Zr", 0.3431, 0.741, 0.8401], ["Zr", 0.1416, 0.0503, 0.7593], ["O", 0.8989, 0.1498, 0.5975], ["O", 0.9909, 0.7249, 0.5355], ["O", 0.8286, 0.7141, 0.6056], ["O", 0.3743, 0.775, 0.7776]]}, "definitions": "The barrier for holes is the channel's valence edge less the insulator's, and that for electrons is the insulator's conduction edge less the channel's. By our own rule, the glass's valence edge passes over one filled level for every 20 anions, which in oxides usually puts it 0.2 to 0.7 eV under the highest, and with nitrogen can put it further. Its conduction edge passes over up to as many empty levels that are spread over fewer than ten atoms.", "run_times": ["r²SCAN and HSE06 on the channel's crystal in our DFT code (8 atoms): 26 s on 16 vCPUs (Intel Xeon).", "melt, quench and vibrations of the glass with PET-MAD, 6 runs (99 atoms): 1,515 to 1,631 s each on 4 vCPUs (AMD EPYC).", "r²SCAN relaxation of the glass in our DFT code, 6 runs (99 atoms): 95 to 451 s each on 16 vCPUs (AMD EPYC, Intel Xeon).", "levels of the glass in our DFT code, once with HSE06 and twice with dielectric-dependent PBE0, 6 runs (99 atoms): 178 to 382 s each on 16 vCPUs (AMD EPYC, Intel Xeon).", "melt and quench of the insulator on the channel with PET-MAD, 10 runs (215 atoms): 474 to 1,211 s each on 16 vCPUs (AMD EPYC, Intel Xeon).", "r²SCAN relaxation of the stack in our DFT code, 10 runs (215 atoms): 147 to 498 s each on 16 vCPUs (AMD EPYC, Intel Xeon)."]}